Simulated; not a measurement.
{"formula": "KLiReF6", "space_group": "P-31c", "property": "relaxed structure and formation energy", "method": {"name": "r²SCAN", "program": "dft", "known_error": "On oxides and halides in our tests, it missed measured formation enthalpies by 0.07 eV per atom and volumes by 1% on average. Its competing phases and elements may have used any of our builds. Put on one zero, their energies agreed within 0.13 meV per atom in nine of ten, but about one magnetic run in fifty ended in another state."}, "notes": ["A learned potential took the relaxation's first steps, and DFT finished it. No distortion of lower symmetry was looked for, except any that an order of spins or orbitals brings, so the crystal may be unstable against one.", "The values with spin–orbit coupling rest on a further run, with no atom moved and the spins started along c. All the others leave it out.", "The hull is built from a list of measured and predicted phases of these elements, in the same method. Most of those were relaxed by a learned potential and then loosely by DFT, which in a few left the potential's cell as it was.", "In our tests the cohesive energies of 22 transition metals missed by 0.4 eV per atom on average, and a compound carries its elements' errors in proportion.", "The formation energy is relative to bcc K, bcc Li, hcp Re and F₂ molecules.", "Our list of phases has no other structure of this formula, so none was compared.", "With spin–orbit coupling a gap in r²SCAN is usually too narrow, so it needn't be nearer the real one than the gap without.", "The magnetic orders were compared without spin–orbit coupling, which is strong on Re, and can change which is lowest.", "r²SCAN can choose the wrong magnetic order, or give one to a crystal that really has none."], "caution": "Some of these results are doubtful; see the notes after them.", "values": {"formation_energy_eV_per_atom": -2.744, "energy_above_hull_meV_per_atom": 20, "cohesive_energy_eV_per_atom": 4.44, "band_gap_eV": 2.7, "gap_is_direct": false, "least_direct_gap_eV": 4.26, "density_g_per_cm3": 4.12, "volume_Å3_per_atom": 15.51, "magnetic_order": "ferromagnetic", "kind_of_order_is_decided_in_this_method": false, "net_moment_μB_per_formula_unit": 3.0, "formation_energy_with_spin_orbit_eV_per_atom": -2.737, "band_gap_with_spin_orbit_eV": 2.31, "dimensions_of_bonding": 3, "is_polar": false, "nearest_neighbours_Å": {"Re–F": 1.96, "Li–F": 2.04, "K–F": 2.64}, "neighbours": {"K": "6 F at 2.64 Å [KF₆ octahedron, angles 78 to 102°]", "Li": "6 F at 2.04 Å [LiF₆ octahedron, angles 79 to 95°]", "Re": "6 F at 1.96 Å [ReF₆ octahedron, angles 83 to 93°]", "F": "1 Re at 1.96 Å, 1 Li at 2.04 Å and 1 K at 2.64 Å"}, "shortest_distances_of_other_pairs_Å": {"Li–Re": 3.05}, "lowest_mixture_of_other_formulas": [{"formula": "K2ReF6", "space_group": "P-3m1", "share_of_atoms": 0.5, "formation_energy_eV_per_atom": -2.774, "structure_is_from": "the Materials Project"}, {"formula": "Li2ReF6", "space_group": "P4_2/mnm", "share_of_atoms": 0.5, "formation_energy_eV_per_atom": -2.754, "structure_is_from": "OQMD"}], "energy_above_that_mixture_meV_per_atom": 20}, "structure": {"cell": {"a": 5.279, "c": 11.569}, "sites": [["K", "2b", 0, 0, 0], ["Li", "2c", "1/3", "2/3", 0.25], ["Re", "2d", "2/3", "1/3", 0.25], ["F", "12i", 0.0113, 0.3693, 0.6566]], "relaxed_in": "r²SCAN", "before_relaxation": {"source": "a calculated one from the Alexandria database", "space_group": "P-31c", "cell": {"a": 5.421, "c": 11.508}, "sites": [["K", "2b", 0, 0, 0], ["Li", "2c", "1/3", "2/3", 0.25], ["Re", "2d", "2/3", "1/3", 0.25], ["F", "12i", 0.0148, 0.3739, 0.655]]}}, "notes_on_the_results": {"notes": ["The lowest orders that were compared lie within 1 meV per magnetic atom of each other, so in this method the crystal would order only below about 10 K, if at all, unless other pairs of spins couple more strongly.", "Through its 6 F, Li shares edges with 3 Re. Through its 6 F, Re shares edges with 3 Li. That count leaves out K.", "The magnetic order is undecided, since the lowest states are too close to rank with confidence.", "The band gap runs from the top of the valence bands at Γ in the majority spin to the bottom of the conduction bands at Γ in the other. The least direct gap within one spin lies at Γ.", "Without a U, the gap in r²SCAN of a compound with moments on an open d shell can be several times too narrow."]}, "run_times": {"relaxation_and_ground_state": ["The learned potential PET-MAD, first guess at the structure, which DFT may not use (18 atoms): 12 s on 4 vCPUs (AMD EPYC).", "r²SCAN single point, 4 runs (18 atoms): from 9 s (32 k-points, light settings) to 17 s (32 k-points, spin-polarised, light settings) on 4 vCPUs, summing to 52 s.", "r²SCAN single point, 6 runs (spin-polarised): from 5 s (36 atoms, 16 k-points, light settings) to 13 s (18 atoms, 196 k-points) on 16 vCPUs, summing to 53 s.", "r²SCAN relaxation (18 atoms, 48 k-points, spin-polarised, 6 steps): 15 s on 16 vCPUs (Intel Xeon).", "r²SCAN single point with band energies, 2 runs (18 atoms, 196 k-points, spin-polarised): 11 s (bands at 9 k-points) and 15 s (bands at 36 k-points) on 16 vCPUs (Intel Xeon).", "r²SCAN single point with band energies (18 atoms, 32 k-points, bands at 10 k-points, spin-polarised): 15 s on 4 vCPUs (Intel Xeon).", "r²SCAN+SOC single point with band energies, 2 runs (18 atoms, 32 k-points): 10 s (bands at 10 k-points) and 10 s (with a search for the band edges over many further k-points) on 16 vCPUs.", "Together these used 36 vCPU-minutes."]}}